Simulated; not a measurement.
{"series": "A molecule breaks one of a surface atom's bonds (the proton's relay: none; the surface: Si₀.₅Ge₀.₅(100)-(2×1), with one F on each dimer atom; the site: 5; the bond: to *Si (a back bond); the atom's end groups: F₃; the atom's bonds to the solid: 1; the earlier steps: 2 × F₂)", "what_changes": "the etchant", "about": "These values are gathered from the members' own records, and the series may have further members that aren't given here. A pair of members is compared in the methods that have both. The methods disagree on it if two put it in opposite orders, each by more than any stated margin, and it's otherwise too close to tell if one is within that margin. Signs are counted likewise. A percentage is null where the mean size is within the margin. Agreement between methods doesn't show that they're right.", "quantities": [{"quantity": "the adsorption energy, in eV", "methods_and_checks": [{"for": ["F₂"], "about": "Plane-wave PAW DFT on slabs in VASP 6.6.1, with no zero-point terms. A learned potential proposed the structures, r²SCAN+rVV10 converged them, and any other method is a single point on those. Where 17 saddles from the same search were set against experiments, mostly for small molecules on silicon and metals, r²SCAN+rVV10's energy from the gas was off by 0.38 eV on average (70% of their mean size), and too low in 16. Against seven measured activation energies of eliminations from silanes, halodisilanes and germanes in the gas, r²SCAN+rVV10 with zero-point terms was off by 0.18 eV on average (8%), and missed our mark on the changes between like reactions (0.28 eV off, or about 100% of their mean size). On those molecules ωB97M-V (7%) and CCSD(T) (5%) met our marks. The highest step of one atom's removal didn't predict the measured activation energies of eight whole etches of Si and SiO₂, and missed our mark. Three of those, all by halogens or their atoms, had a stage for which no path to a stable product was found, and the other five were off by 0.8 eV on average (about 80%). These checks, and any counts of repeated searches, are from calculations in our DFT code, another code. The quickest 26 of 28 steps that were searched afresh in both codes had the same sort of outcome, though in one a search found only a part of the path. Their r²SCAN+rVV10 barriers and other energies differed by a mean 0.018 eV (under 2%), and by at most 0.05 eV but for two reaction energies (0.13 and 0.28 eV), whose searches probably found different products. The other 2 weren't compared. RPBE has no dispersion term, so can put a state that dispersion binds, as it does a large adsorbed molecule, far too high. The methods' agreement is therefore also counted without it."}, {"for": ["HF"], "about": "Plane-wave PAW DFT on slabs in VASP 6.6.1, with no zero-point terms. A learned potential proposed the structures, r²SCAN+rVV10 converged them, and any other method is a single point on those. Where 17 saddles from the same search were set against experiments, mostly for small molecules on silicon and metals, r²SCAN+rVV10's energy from the gas was off by 0.38 eV on average (70% of their mean size), and too low in 16. Against seven measured activation energies of eliminations from silanes, halodisilanes and germanes in the gas, r²SCAN+rVV10 with zero-point terms was off by 0.18 eV on average (8%), and missed our mark on the changes between like reactions (0.28 eV off, or about 100% of their mean size). On those molecules ωB97M-V (7%) and CCSD(T) (5%) met our marks. The highest step of one atom's removal didn't predict the measured activation energies of eight whole etches of Si and SiO₂, and missed our mark. Three of those, all by halogens or their atoms, had a stage for which no path to a stable product was found, and the other five were off by 0.8 eV on average (about 80%). These checks, and any counts of repeated searches, are from calculations in our DFT code, another code. The quickest 26 of 28 steps that were searched afresh in both codes had the same sort of outcome, though in one a search found only a part of the path. Their r²SCAN+rVV10 barriers and other energies differed by a mean 0.018 eV (under 2%), and by at most 0.05 eV but for two reaction energies (0.13 and 0.28 eV), whose searches probably found different products. The other 2 weren't compared. RPBE has no dispersion term, so can put a state that dispersion binds, as it does a large adsorbed molecule, far too high. The methods' agreement is therefore also counted without it. A value “on a cluster” is a hybrid's on the slab, corrected to the named method on a cluster that is cut from it, and so isn't independent of that hybrid's."}], "members": [{"member": "F₂", "note": "Its own record lists a doubt. A search for the etchant's first reaction there has a record of its own. Earlier steps left its group in a pit, and the value includes the relief of any strain there.", "r²SCAN+rVV10": -0.18, "HSE06-D3(BJ)": -0.04, "rev-vdW-DF2": -0.11, "RPBE": 0.18}, {"member": "HF", "note": "Its own record lists a doubt. Earlier steps left its group in a pit, and the value includes the relief of any strain there.", "r²SCAN+rVV10": -0.41, "HSE06-D3(BJ)": -0.26, "rev-vdW-DF2": -0.29, "RPBE": 0.1, "ωB97M-V on a cluster": -0.29}], "agreement": {"margin": 0.03, "all methods but RPBE and ωB97M-V on a cluster": {"on_each_member's_sign": {"agree": 2, "disagree": 0}, "on_each_pair's_order": {"agree": 1, "disagree": 0}}, "all methods": {"on_each_member's_sign": {"agree": 0, "disagree": 2}, "on_each_pair's_order": {"agree": 1, "disagree": 0}}, "HSE06-D3(BJ) against r²SCAN+rVV10": {"on_each_member's_sign": {"agree": 2, "disagree": 0}, "on_each_pair's_order": {"agree": 1, "disagree": 0}, "mean_difference": 0.145, "mean_absolute_difference_as_percent_of_the_mean_size": 49.2, "mean_absolute_difference_in_changes_between_members_as_percent_of_their_mean_size": 4.3}, "rev-vdW-DF2 against r²SCAN+rVV10": {"on_each_member's_sign": {"agree": 2, "disagree": 0}, "on_each_pair's_order": {"agree": 1, "disagree": 0}, "mean_difference": 0.095, "mean_absolute_difference_as_percent_of_the_mean_size": 32.2, "mean_absolute_difference_in_changes_between_members_as_percent_of_their_mean_size": 21.7}, "RPBE against r²SCAN+rVV10": {"on_each_member's_sign": {"agree": 0, "disagree": 2}, "on_each_pair's_order": {"agree": 1, "disagree": 0}, "mean_difference": 0.435, "mean_absolute_difference_as_percent_of_the_mean_size": 147.5, "mean_absolute_difference_in_changes_between_members_as_percent_of_their_mean_size": 65.2}}}, {"quantity": "the reaction energy, in eV", "methods_and_checks": [{"for": ["F₂"], "about": "Plane-wave PAW DFT on slabs in VASP 6.6.1, with no zero-point terms. A learned potential proposed the structures, r²SCAN+rVV10 converged them, and any other method is a single point on those. Where 17 saddles from the same search were set against experiments, mostly for small molecules on silicon and metals, r²SCAN+rVV10's energy from the gas was off by 0.38 eV on average (70% of their mean size), and too low in 16. Against seven measured activation energies of eliminations from silanes, halodisilanes and germanes in the gas, r²SCAN+rVV10 with zero-point terms was off by 0.18 eV on average (8%), and missed our mark on the changes between like reactions (0.28 eV off, or about 100% of their mean size). On those molecules ωB97M-V (7%) and CCSD(T) (5%) met our marks. The highest step of one atom's removal didn't predict the measured activation energies of eight whole etches of Si and SiO₂, and missed our mark. Three of those, all by halogens or their atoms, had a stage for which no path to a stable product was found, and the other five were off by 0.8 eV on average (about 80%). These checks, and any counts of repeated searches, are from calculations in our DFT code, another code. The quickest 26 of 28 steps that were searched afresh in both codes had the same sort of outcome, though in one a search found only a part of the path. Their r²SCAN+rVV10 barriers and other energies differed by a mean 0.018 eV (under 2%), and by at most 0.05 eV but for two reaction energies (0.13 and 0.28 eV), whose searches probably found different products. The other 2 weren't compared. RPBE has no dispersion term, so can put a state that dispersion binds, as it does a large adsorbed molecule, far too high. The methods' agreement is therefore also counted without it."}, {"for": ["HF"], "about": "Plane-wave PAW DFT on slabs in VASP 6.6.1, with no zero-point terms. A learned potential proposed the structures, r²SCAN+rVV10 converged them, and any other method is a single point on those. Where 17 saddles from the same search were set against experiments, mostly for small molecules on silicon and metals, r²SCAN+rVV10's energy from the gas was off by 0.38 eV on average (70% of their mean size), and too low in 16. Against seven measured activation energies of eliminations from silanes, halodisilanes and germanes in the gas, r²SCAN+rVV10 with zero-point terms was off by 0.18 eV on average (8%), and missed our mark on the changes between like reactions (0.28 eV off, or about 100% of their mean size). On those molecules ωB97M-V (7%) and CCSD(T) (5%) met our marks. The highest step of one atom's removal didn't predict the measured activation energies of eight whole etches of Si and SiO₂, and missed our mark. Three of those, all by halogens or their atoms, had a stage for which no path to a stable product was found, and the other five were off by 0.8 eV on average (about 80%). These checks, and any counts of repeated searches, are from calculations in our DFT code, another code. The quickest 26 of 28 steps that were searched afresh in both codes had the same sort of outcome, though in one a search found only a part of the path. Their r²SCAN+rVV10 barriers and other energies differed by a mean 0.018 eV (under 2%), and by at most 0.05 eV but for two reaction energies (0.13 and 0.28 eV), whose searches probably found different products. The other 2 weren't compared. RPBE has no dispersion term, so can put a state that dispersion binds, as it does a large adsorbed molecule, far too high. The methods' agreement is therefore also counted without it. A value “on a cluster” is a hybrid's on the slab, corrected to the named method on a cluster that is cut from it, and so isn't independent of that hybrid's."}], "members": [{"member": "F₂", "note": "Its own record lists a doubt. A search for the etchant's first reaction there has a record of its own. Earlier steps left its group in a pit, and the value includes the relief of any strain there.", "r²SCAN+rVV10": -6.0, "HSE06-D3(BJ)": -6.03, "rev-vdW-DF2": -5.81, "RPBE": -6.51}, {"member": "HF", "note": "Its own record lists a doubt. Earlier steps left its group in a pit, and the value includes the relief of any strain there.", "r²SCAN+rVV10": 0.29, "HSE06-D3(BJ)": 0.19, "rev-vdW-DF2": 0.22, "RPBE": -0.7, "ωB97M-V on a cluster": 0.16}], "agreement": {"margin": 0.03, "all methods but RPBE and ωB97M-V on a cluster": {"on_each_member's_sign": {"agree": 2, "disagree": 0}, "on_each_pair's_order": {"agree": 1, "disagree": 0}}, "all methods": {"on_each_member's_sign": {"agree": 1, "disagree": 1}, "on_each_pair's_order": {"agree": 1, "disagree": 0}}, "HSE06-D3(BJ) against r²SCAN+rVV10": {"on_each_member's_sign": {"agree": 2, "disagree": 0}, "on_each_pair's_order": {"agree": 1, "disagree": 0}, "mean_difference": -0.065, "mean_absolute_difference_as_percent_of_the_mean_size": 2.1, "mean_absolute_difference_in_changes_between_members_as_percent_of_their_mean_size": 1.1}, "rev-vdW-DF2 against r²SCAN+rVV10": {"on_each_member's_sign": {"agree": 2, "disagree": 0}, "on_each_pair's_order": {"agree": 1, "disagree": 0}, "mean_difference": 0.06, "mean_absolute_difference_as_percent_of_the_mean_size": 4.1, "mean_absolute_difference_in_changes_between_members_as_percent_of_their_mean_size": 4.1}, "RPBE against r²SCAN+rVV10": {"on_each_member's_sign": {"agree": 1, "disagree": 1}, "on_each_pair's_order": {"agree": 1, "disagree": 0}, "mean_difference": -0.75, "mean_absolute_difference_as_percent_of_the_mean_size": 23.8, "mean_absolute_difference_in_changes_between_members_as_percent_of_their_mean_size": 7.6}}}]}